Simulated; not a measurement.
{"formula": "Li2AcPuF8", "space_group": "I-4", "property": "relaxed structure and formation energy", "method": {"name": "r²SCAN+U (U = 1 eV on Pu)", "program": "dft", "known_error": "On 18 oxides and halides of Np and Pu in our tests, each left out of the fit of its elements' energies, it missed measured formation enthalpies by 0.04 eV per atom on average, but, partly against estimated enthalpies, it put some halides 0.05 to 0.27 too low."}, "notes": ["A learned potential took the relaxation's first steps, and DFT finished it. No distortion of lower symmetry was looked for, except any that an order of spins or orbitals brings, so the crystal may be unstable against one.", "The values with spin–orbit coupling rest on a further run, with no atom moved and the spins started along c. All the others leave it out.", "The hull is built from a list of measured and predicted phases of these elements, in the same method. Most of those were relaxed by a learned potential and then loosely by DFT, which in a few left the potential's cell as it was.", "The energies of the metals with a U, and of O₂, F₂ and Cl₂, each have a shift that is fitted to measured formation enthalpies.", "The density takes Pu's mass number as 244.", "A label such as Li1 counts that element's sites, in the structure's order.", "The formation energy is relative to bcc Li, fcc Ac, Pu's fitted energy and F₂'s fitted energy.", "Our list of phases has no other structure of this formula, so none was compared.", "The moments on plutonium are the spins alone, without the orbital moment, which opposes the spin and is usually as large or larger. The real moments on plutonium, and their order, may be quite different, or they may vanish. With five 5f electrons plutonium's real moment is about 1 μB at most, and with six it is zero, so a larger spin here doesn't mean a larger real moment.", "Actinium and plutonium have no stable isotopes, so this crystal is radioactive.", "The formation energy isn't corrected for spin–orbit coupling.", "In our tests on NpO₂ and PuO₂, the gap in r²SCAN+U was 0.9 to 1.4 eV too narrow (against the measured gaps in McCleskey et al., J. Appl. Phys. 113, 013515, 2013).", "With spin–orbit coupling a gap in r²SCAN+U is usually too narrow, so it needn't be nearer the real one than the gap without.", "r²SCAN+U can choose the wrong magnetic order, or give one to a crystal that really has none."], "caution": "Some of these results are doubtful; see the notes after them.", "values": {"formation_energy_eV_per_atom": -3.937, "energy_above_hull_meV_per_atom": 64, "band_gap_eV": 1.96, "gap_is_direct": true, "least_direct_gap_eV": 1.96, "density_g_per_cm3": 6.31, "volume_Å3_per_atom": 13.97, "magnetic_order": "ferromagnetic", "kind_of_order_is_decided_in_this_method": false, "net_moment_μB_per_formula_unit": 5.0, "band_gap_with_spin_orbit_eV": 1.79, "dimensions_of_bonding": 3, "is_polar": false, "nearest_neighbours_Å": {"Li–F": 1.9, "Pu–F": 2.37, "Ac–F": 2.48}, "neighbours": {"Li1": "4 F at 1.90 Å [LiF₄ tetrahedron, angles 106 to 117°]", "Li2": "4 F at 1.90 Å [LiF₄ tetrahedron, angles 103 to 124°]", "Ac": "8 F (4 at 2.48 and 4 at 2.53 Å) [AcF₈ triangular dodecahedron]", "Pu": "8 F (4 at 2.37 and 4 at 2.43 Å) [PuF₈ triangular dodecahedron]", "F1": "1 Li at 1.90 Å, 1 Pu at 2.43 Å and 1 Ac at 2.48 Å", "F2": "1 Li at 1.90 Å, 1 Pu at 2.37 Å and 1 Ac at 2.53 Å"}, "shortest_distances_of_other_pairs_Å": {"Li–Ac": 3.77, "Li–Pu": 3.77, "Li–Li": 3.97, "Ac–Pu": 3.97}, "lowest_mixture_of_other_formulas": [{"formula": "AcF3", "space_group": "P6_3cm", "share_of_atoms": 0.333, "formation_energy_eV_per_atom": -4.593, "structure_is_by_analogy": true}, {"formula": "LiF", "space_group": "Fm-3m", "share_of_atoms": 0.333, "formation_energy_eV_per_atom": -3.182, "structure_is_from": "the Materials Project"}, {"formula": "PuF3", "space_group": "P6_3cm", "share_of_atoms": 0.333, "formation_energy_eV_per_atom": -4.229, "structure_is_by_analogy": true}], "energy_above_that_mixture_meV_per_atom": 64}, "structure": {"cell": {"a": 5.333, "c": 11.791}, "sites": [["Li", "2a", 0, 0, 0], ["Li", "2c", 0, 0.5, 0.25], ["Ac", "2b", 0, 0, 0.5], ["Pu", "2d", 0, 0.5, 0.75], ["F", "8g", 0.1404, 0.2691, 0.9162], ["F", "8g", 0.1579, 0.7714, 0.3263]], "relaxed_in": "r²SCAN+U (U = 1 eV on Pu)", "before_relaxation": {"source": "a calculated one from the Alexandria database", "space_group": "I-4", "cell": {"a": 5.421, "c": 11.791}, "sites": [["Li", "2a", 0, 0, 0], ["Li", "2c", 0, 0.5, 0.25], ["Ac", "2b", 0, 0, 0.5], ["Pu", "2d", 0, 0.5, 0.75], ["F", "8g", 0.1468, 0.2708, 0.9152], ["F", "8g", 0.1643, 0.7723, 0.3278]]}}, "notes_on_the_results": {"notes": ["The lowest orders that were compared lie within 1 meV per magnetic atom of each other, so in this method the crystal would order only below about 10 K, if at all, unless other pairs of spins couple more strongly.", "Through its 4 F, each Li shares corners with 4 Ac and 4 Pu. Through its 8 F, Ac shares edges with 4 Pu, and corners with 8 Li. Through its 8 F, Pu shares edges with 4 Ac, and corners with 8 Li.", "The magnetic order is undecided, since the lowest states are too close to rank with confidence.", "An order of the f orbitals strains the crystal by up to 0.3% and shifts atoms by up to 0.03 Å, which is averaged out in the structure that is given. Before that averaging, Pu has 8 F at 2.36 to 2.46 Å.", "Occupations of the f shells' natural orbitals, out of 1 for each spin, with U = 1 eV on Pu: Pu, majority 0.99 × 5, 0.05, 0.03 and minority 0.04, 0.02 × 5, 0.01. These 5f orbitals are found without spin–orbit coupling, which would mix them, so the real states are combinations of them.", "The electrons with a U may settle in several states, and this is the lowest that a search found in this cell. The orbitals with a U have less symmetry than the starting structure, and the atoms were free to follow.", "The band gap is direct, at the zone-boundary point k = (0.5, 0, 0.5). Both edges of the gap belong to the majority spin. The valence bands are as high at the zone-boundary point k = (0.5, 0.5, 0), to within 0.01 eV. Here k is in the reciprocal axes of the conventional cell."]}, "run_times": {"relaxation_and_ground_state": ["The learned potential PET-OMat, first guess at the structure, which DFT may not use (12 atoms): 6 s on 4 vCPUs (AMD EPYC).", "r²SCAN+U single point, 13 runs (12 atoms, spin-polarised): from 16 s (36 k-points, light settings) to 5.3 min (75 k-points) on 4 vCPUs, summing to 31 min.", "r²SCAN+U single point, 10 runs (spin-polarised, light settings): from 20 s (24 atoms, 40 k-points) to 75 s (24 atoms, 36 k-points) on 16 vCPUs (Intel Xeon), summing to 5.5 min.", "r²SCAN+U search for the lowest filling of the orbitals, 3 runs (12 atoms, spin-polarised, light settings): from 17 s (18 k-points) to 2.8 min (16 k-points) on 4 vCPUs, summing to 4.7 min.", "r²SCAN+U relaxation, 5 runs (spin-polarised): from 5.7 min (12 atoms, 72 k-points, 10 steps) to 11 min (12 atoms, 75 k-points, 8 steps) on 16 vCPUs (Intel Xeon), summing to 40 min.", "r²SCAN+U single point with band energies, 2 runs (12 atoms, 294 k-points, spin-polarised): 2.6 min (bands at 205 k-points) and 3.0 min (bands at 91 k-points) on 16 vCPUs (Intel Xeon).", "r²SCAN+U single point with band energies (12 atoms, 36 k-points, bands at 20 k-points, spin-polarised): 75 s on 4 vCPUs (Intel Xeon).", "r²SCAN+U+SOC single point with band energies, 2 runs (12 atoms, 36 k-points): 68 s (bands at 20 k-points) and 6.5 min (with a search for the band edges over many further k-points) on 16 vCPUs.", "Together these used 18 vCPU-hours."]}}